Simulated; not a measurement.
{"formula": "YbS2", "space_group": "P-1", "property": "a calculation that gave no result", "of": {"calculation": "harmonic phonons", "settings": {"functional": "r2SCAN", "listed": true}}, "method": {"name": "harmonic phonons, for the crystal as relaxed in r²SCAN", "program": "dft"}, "notes": ["The remaining notes are on the crystal's structure and ground state.", "r²SCAN binds trivalent Yb too weakly, by about 0.6 eV for each Yb atom beyond its usual error, and divalent YbCl₂ by 0.4, in our tests against measurement. It also puts Yb's filled 4f levels too high, which narrows the gap of a compound of divalent Yb or closes it.", "r²SCAN can give a metal moments that are too large, or that the real one lacks, and can choose the wrong order."], "caution": "The crystal's structure or ground state is in some doubt; see the notes after the results.", "structure": {"cell": {"a": 7.78, "b": 8.106, "c": 9.097, "alpha": 70.22, "beta": 85.54, "gamma": 70.67}, "sites": [["Yb", "2i", 0.0579, 0.4777, 0.2841], ["Yb", "2i", 0.0689, 0.9612, 0.7816], ["Yb", "2i", 0.4367, 0.777, 0.4744], ["Yb", "2i", 0.4408, 0.2869, 0.9663], ["S", "2i", 0.1081, 0.5633, 0.9551], ["S", "2i", 0.1247, 0.0893, 0.4384], ["S", "2i", 0.2439, 0.0136, 0.0098], ["S", "2i", 0.2451, 0.5133, 0.5105], ["S", "2i", 0.2511, 0.7404, 0.2432], ["S", "2i", 0.2608, 0.2302, 0.7431], ["S", "2i", 0.3627, 0.1684, 0.3161], ["S", "2i", 0.3885, 0.6735, 0.7995]], "relaxed_in": "r²SCAN", "starting_structure": "a calculated one from the Materials Project"}, "ground_state": {"method": "r²SCAN", "program": "dft", "energy_above_hull_meV_per_atom": 92, "magnetic_order": "ferromagnetic"}, "notes_on_the_results": {"notes": ["It was stopped before it finished.", "The remaining notes are on the crystal's structure and ground state.", "The crystal's relaxation began in space group C2/c with 6 atoms in the primitive cell, and didn't keep that symmetry.", "Another structure of this formula, one built by analogy with a form of LaS₂, in space group Pnma, lies 39 meV per atom below the crystal.", "With an open 4f shell on Yb, the crystal may really have a gap: in our tests r²SCAN left none in NaYbS₂, to which HSE06 gave 2.2 eV."]}, "run_times": {"this_calculation": ["r²SCAN single point, 6 runs (24 atoms, 96 k-points, spin-polarised): 7.3 to 19 min each on 16 vCPUs (AMD EPYC), summing to 91 min.", "r²SCAN single point, 193 runs (spin-polarised): from 7.7 min (24 atoms, 96 k-points) to 4.0 h (48 atoms, 48 k-points) on 32 vCPUs, summing to 218 h.", "r²SCAN single point, with its SCF unconverged, 574 runs (spin-polarised): from 9.8 min (24 atoms, 96 k-points) to 2.3 h (48 atoms, 48 k-points) on 16 vCPUs, summing to 622 h.", "Together these used 16958 vCPU-hours."]}}